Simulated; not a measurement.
{"formula": "C11H9NO4", "space_group": "P-1", "property": "electric field gradients and quadrupole couplings", "method": {"name": "r²SCAN+rVV10", "program": "dft", "known_error": "In our tests on 74 crystals, 83 quadrupole couplings of various elements lay typically 10% from the measured ones, and within 25% four times in five, though small ones can be far off."}, "notes": ["The gradients are for atoms at rest. Vzz is the tensor's principal value of largest size. A coupling is the size of eQVzz/h, for the isotope's tabulated quadrupole moment Q (Stone, IAEA, INDC(NDS)-0833, 2021). A site's number counts its element's sites in the structure's order.", "Our tests had no ²H, and no ¹⁴N in a molecule. Where water or a CH₃, NH₃ or NH₄ group turns, a measured coupling is an average, and can be far smaller.", "The remaining notes are on the crystal's structure and ground state.", "In a crystal of molecules, the gap in r²SCAN+rVV10 was typically 35 to 45% narrower than by G₀W₀ in our tests."], "caution": "Some of these results are doubtful; see the notes after them.", "values": {"sites": {"C1": {"Vzz_1e21_V_per_m2": 2.84, "asymmetry": 0.23}, "C2": {"Vzz_1e21_V_per_m2": 1.06, "asymmetry": 0.85}, "C3": {"Vzz_1e21_V_per_m2": 1.89, "asymmetry": 0.14}, "C4": {"Vzz_1e21_V_per_m2": -2.45, "asymmetry": 0.08}, "C5": {"Vzz_1e21_V_per_m2": -0.63, "asymmetry": 0.04}, "C6": {"Vzz_1e21_V_per_m2": 2.57, "asymmetry": 0.03}, "C7": {"Vzz_1e21_V_per_m2": 4.38, "asymmetry": 0.8}, "C8": {"Vzz_1e21_V_per_m2": -1.36, "asymmetry": 0.85}, "C9": {"Vzz_1e21_V_per_m2": -2.35, "asymmetry": 0.15}, "C10": {"Vzz_1e21_V_per_m2": 3.03, "asymmetry": 0.14}, "C11": {"Vzz_1e21_V_per_m2": 3.69, "asymmetry": 0.9}, "H1": {"Vzz_1e21_V_per_m2": 2.89, "asymmetry": 0.05, "isotope": "2H", "quadrupole_coupling_size_MHz": 0.2, "highest_NQR_line_MHz": 0.153}, "H2": {"Vzz_1e21_V_per_m2": 2.76, "asymmetry": 0.05, "isotope": "2H", "quadrupole_coupling_size_MHz": 0.191, "highest_NQR_line_MHz": 0.145}, "H3": {"Vzz_1e21_V_per_m2": 2.68, "asymmetry": 0.05, "isotope": "2H", "quadrupole_coupling_size_MHz": 0.185, "highest_NQR_line_MHz": 0.141}, "H4": {"Vzz_1e21_V_per_m2": 2.85, "asymmetry": 0.07, "isotope": "2H", "quadrupole_coupling_size_MHz": 0.197, "highest_NQR_line_MHz": 0.151}, "H5": {"Vzz_1e21_V_per_m2": 3.45, "asymmetry": 0.17, "isotope": "2H", "quadrupole_coupling_size_MHz": 0.238, "highest_NQR_line_MHz": 0.189}, "H6": {"Vzz_1e21_V_per_m2": 3.0, "asymmetry": 0.1, "isotope": "2H", "quadrupole_coupling_size_MHz": 0.207, "highest_NQR_line_MHz": 0.161}, "H7": {"Vzz_1e21_V_per_m2": 2.49, "asymmetry": 0.14, "isotope": "2H", "quadrupole_coupling_size_MHz": 0.172, "highest_NQR_line_MHz": 0.135}, "H8": {"Vzz_1e21_V_per_m2": 2.94, "asymmetry": 0.07, "isotope": "2H", "quadrupole_coupling_size_MHz": 0.203, "highest_NQR_line_MHz": 0.156}, "H9": {"Vzz_1e21_V_per_m2": 2.26, "asymmetry": 0.16, "isotope": "2H", "quadrupole_coupling_size_MHz": 0.156, "highest_NQR_line_MHz": 0.123}, "O1": {"Vzz_1e21_V_per_m2": 12.7, "asymmetry": 0.16, "isotope": "17O", "quadrupole_coupling_size_MHz": 7.87, "highest_NQR_line_MHz": 2.35}, "O2": {"Vzz_1e21_V_per_m2": -12.7, "asymmetry": 0.49, "isotope": "17O", "quadrupole_coupling_size_MHz": 7.85, "highest_NQR_line_MHz": 2.26}, "O3": {"Vzz_1e21_V_per_m2": -12.6, "asymmetry": 0.42, "isotope": "17O", "quadrupole_coupling_size_MHz": 7.83, "highest_NQR_line_MHz": 2.27}, "O4": {"Vzz_1e21_V_per_m2": 12.7, "asymmetry": 0.16, "isotope": "17O", "quadrupole_coupling_size_MHz": 7.85, "highest_NQR_line_MHz": 2.34}, "N": {"Vzz_1e21_V_per_m2": -6.35, "asymmetry": 0.13, "Vzz_axis": "at 88° to the line to its nearest atom, an H", "isotope": "14N", "quadrupole_coupling_size_MHz": 3.14, "highest_NQR_line_MHz": 2.46}}}, "structure": {"cell": {"a": 5.333, "b": 9.663, "c": 9.537, "alpha": 73.06, "beta": 77.23, "gamma": 81.7}, "sites": [["C", "2i", 0.0226, 0.1249, 0.2519], ["C", "2i", 0.0557, 0.373, 0.7994], ["C", "2i", 0.0406, 0.863, 0.2646], ["C", "2i", 0.0568, 0.9891, 0.7839], ["C", "2i", 0.0844, 0.2167, 0.8023], ["C", "2i", 0.2069, 0.0926, 0.3414], ["C", "2i", 0.1967, 0.5774, 0.1148], ["C", "2i", 0.2228, 0.8338, 0.36], ["C", "2i", 0.2446, 0.1165, 0.8844], ["C", "2i", 0.3007, 0.949, 0.3956], ["C", "2i", 0.3396, 0.688, 0.4209], ["H", "2i", 0.0577, 0.7648, 0.7891], ["H", "2i", 0.0809, 0.4464, 0.6871], ["H", "2i", 0.2062, 0.3937, 0.8511], ["H", "2i", 0.2755, 0.1787, 0.3707], ["H", "2i", 0.3058, 0.8859, 0.9326], ["H", "2i", 0.3675, 0.1357, 0.9515], ["H", "2i", 0.3986, 0.4046, 0.0798], ["H", "2i", 0.4429, 0.9236, 0.4662], ["H", "2i", 0.4584, 0.4276, 0.4359], ["O", "2i", 0.2351, 0.4354, 0.1432], ["O", "2i", 0.3275, 0.5831, 0.3732], ["O", "2i", 0.3481, 0.6595, 0.0221], ["O", "2i", 0.4602, 0.675, 0.5314], ["N", "2i", 0.23, 0.9812, 0.873]], "relaxed_in": "r²SCAN+rVV10", "starting_structure": "a measured one from the Crystallography Open Database"}, "ground_state": {"method": "r²SCAN+rVV10", "program": "dft", "energy_above_hull_meV_per_atom": 176, "magnetic_order": "none"}, "notes_on_the_results": {"notes": ["By Löwdin's projections, N's p orbital along the axis of Vzz holds 1.55 electrons, and the two across it 1.24 each on average. These counts move charge from anions to cations, so they compare only between sites with like neighbours, and to about 0.03 electron. In our tests such counts followed large changes of a gradient, but not always those of about 10%.", "Where the asymmetry is near 1, Vzz's sign and axis say little.", "The remaining notes are on the crystal's structure and ground state.", "Its volume ends 8% smaller than in the measured structure from which it began. The calculation leaves out thermal and zero-point expansion."]}, "run_times": {"this_property": ["r²SCAN+rVV10 single point with electric field gradients (50 atoms, 96 k-points): 32 s on 16 vCPUs (Intel Xeon).", "r²SCAN+rVV10 single point (50 atoms, 96 k-points): 56 s on 16 vCPUs (Intel Xeon).", "Together these used 23 vCPU-minutes."]}}